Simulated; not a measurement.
{"material": "amorphous In₉₅Zr₅ oxide", "family": "amorphous oxide semiconductors", "design": {"base": "In", "second": "Zr", "second_percent": 5, "third": null, "third_percent": 0, "fourth": null, "fourth_percent": 0}, "nominal_atomic_percent": {"In": 37.62, "O": 60.4, "Zr": 1.98}, "method": "One cell of this glass, which learned potentials quenched from the melt and DFT then relaxed. One cell's values scatter about the glass's. Springs kept the hot anions from pairing. So fast a quench leaves more disorder than a real glass has, and the composition may really crystallise or unmix. VASP then calculated the cells in r²SCAN+rVV10 at one k-point, without spin. A cell counts as relaxed if no force is over 0.15 eV/Å. A learned potential proposes how the ions follow a strain or a field, and directions in which it slides are pinned. That can leave one cell's modulus a fifth too high. The moduli are Voigt's averages, an upper bound. Neighbours are counted within 1.32 times the cation's usual distance to its three nearest anions, and their means are over the cations. The mean bond length averages each kind of bond's median. The formation energy is from the elements' crystals and molecules, whose runs had their own cutoff and k-meshes, with no correction. The electrons' responses are plain r²SCAN's. ε∞ is from our DFT code, by perturbation theory on a 3×3×3 mesh, with the cells as VASP had relaxed them. The ions' part of κ is VASP's, with Born charges from a finite field at one k-point. The spectrum is VASP's, of independent electrons on a 3×3×3 mesh, with the empty bands raised by HSE06's shift. Tauc's line is fitted where α is 30,000 to 200,000 per cm, and no gap is given where it ends well below the cells' lowest transitions. The index is at 633 nm, from our DFT code's ε∞, with that spectrum's dispersion.", "check_against_measurements": {"summary": "Against measurements on dense films and bulk glasses of oxides and oxynitrides, this method's mean error, and its root-mean-square error in a change, were: density 1% low and 5% (45 cases); Young's modulus 18% low and 21% (29 cases); index 1% high and 3% (34 cases); dielectric constant κ 3% low and 37% (76 cases); Tauc gap 13% low and 23% (31 cases, and 1 with no value). Over amorphous materials of all sorts, they were 1% high and 2% for 50 bond lengths, and 1% high and 13% for 53 coordination numbers. No formation energy or thermal conductivity was compared. Those cases had ε∞ from VASP's finite field at one k-point, so the index and κ with our DFT code's ε∞ haven't been compared with measurements.", "properties": {"density": {"bar": "met", "least_change_taken_as_resolved": "12%"}, "Young's modulus": {"bar": "missed, with an error in a change of 21% (23% among films), against a bar of 11% and 64% for predicting no change", "least_change_taken_as_resolved": "26%"}, "refractive index": {"bar": "missed, with an error in a change of 4.1% among films, against a bar of 3.5% and 19% for predicting no change", "least_change_taken_as_resolved": "7%"}, "dielectric constant κ": {"bar": "missed, with an error in a change of 37% (45% among films), against a bar of 15% and 90% for predicting no change", "least_change_taken_as_resolved": "57%"}, "mean bond length": {"bar": "missed, with an error in a change of 2.7% among films, against a bar of 2% and 22% for predicting no change", "least_change_taken_as_resolved": "4%"}, "mean coordination number": {"bar": "missed, with an error in a change of 13% (15% among films), against a bar of 10% and 69% for predicting no change", "least_change_taken_as_resolved": "17%"}}}, "atoms_in_the_cell": {"In": 38, "O": 61, "Zr": 2}, "density_g_per_cm3": 6.826, "youngs_modulus_gpa": 114.883, "mean_coordination": 5.7, "mean_bond_length_angstrom": 2.156, "formation_energy_ev_per_atom": -1.903, "static_dielectric_constant": 16.488, "refractive_index": 2.19, "bulk_modulus_gpa": 122.362, "shear_modulus_gpa": 42.754, "electronic_dielectric_constant": 4.51, "hse06_gap_between_levels_at_gamma_ev": 2.263, "failures": [], "structure_from_the_learned_potential": {"cubic_cell_side_angstrom": 11.047, "positions_angstrom": {"In": [[0.129, 0.987, 8.067], [10.04, 3.632, 0.044], [8.636, 0.402, 5.054], [7.012, 3.109, 9.928], [8.957, 3.713, 6.441], [1.116, 9.868, 0.084], [3.523, 10.826, 2.448], [0.635, 4.295, 8.473], [8.691, 7.95, 4.958], [3.116, 10.333, 8.115], [0.61, 3.07, 5.23], [6.326, 5.993, 5.682], [8.875, 0.432, 10.594], [0.782, 10.109, 5.487], [1.124, 7.962, 2.881], [2.352, 7.116, 9.21], [10.549, 5.175, 3.199], [5.621, 8.259, 7.855], [6.291, 0.515, 7.407], [3.129, 1.306, 5.273], [0.454, 6.808, 6.212], [5.014, 5.364, 10.464], [9.696, 9.989, 2.273], [10.413, 7.053, 10.991], [8.264, 6.038, 8.372], [6.584, 10.405, 2.505], [4.211, 7.776, 1.766], [2.015, 4.737, 0.969], [0.561, 1.399, 2.214], [4.046, 3.571, 7.397], [8.83, 9.223, 7.92], [5.564, 10.86, 10.466], [7.27, 5.564, 2.127], [6.001, 2.59, 4.849], [3.147, 5.094, 4.476], [2.465, 1.789, 10.17], [3.846, 8.703, 5.103], [8.375, 2.565, 2.663]], "O": [[10.454, 7.077, 4.153], [9.687, 3.61, 4.445], [1.89, 8.408, 6.039], [5.362, 4.007, 8.932], [5.255, 0.792, 1.309], [7.015, 1.105, 9.388], [2.463, 3.245, 8.663], [0.761, 6.176, 1.832], [7.955, 10.041, 0.85], [9.031, 4.463, 1.89], [0.446, 3.416, 1.671], [3.121, 7.159, 3.607], [7.309, 4.752, 7.002], [8.644, 4.323, 9.586], [8.241, 9.6, 3.748], [7.448, 6.488, 4.031], [2.653, 3.329, 5.795], [3.211, 6.23, 10.963], [10.084, 5.505, 7.26], [9.742, 10.775, 8.921], [0.782, 8.2, 9.862], [9.681, 1.009, 3.134], [6.304, 6.749, 9.416], [4.336, 1.824, 3.568], [5.496, 9.127, 0.569], [4.885, 1.789, 6.494], [0.182, 2.419, 9.778], [10.818, 8.594, 1.253], [7.649, 2.055, 6.141], [2.567, 9.037, 1.526], [3.792, 8.541, 8.957], [7.665, 10.309, 6.54], [8.443, 6.973, 0.918], [5.802, 6.634, 1.096], [1.806, 5.894, 7.667], [2.902, 10.452, 4.421], [10.623, 0.186, 0.738], [1.393, 1.634, 4.054], [7.083, 1.069, 3.66], [7.542, 7.54, 6.858], [6.105, 3.964, 0.589], [10.158, 8.565, 6.402], [1.058, 5.139, 4.751], [10.407, 0.431, 6.1], [6.53, 3.678, 3.087], [4.939, 4.447, 5.463], [4.976, 9.301, 3.213], [0.312, 5.219, 10.391], [2.222, 0.677, 1.082], [3.399, 3.211, 0.35], [6.8, 9.472, 9.202], [10.794, 2.899, 7.119], [4.754, 7.204, 6.226], [8.433, 2.222, 0.488], [3.567, 4.469, 2.549], [1.918, 0.415, 6.828], [1.57, 11.021, 9.428], [0.365, 9.806, 3.504], [8.911, 7.729, 9.496], [4.803, 10.002, 6.822], [4.204, 0.718, 9.257]], "Zr": [[4.754, 2.942, 1.879], [7.125, 8.043, 10.873]]}}, "structure_relaxed_by_dft": {"cubic_cell_side_angstrom": 11.034, "positions_angstrom": {"In": [[0.132, 0.99, 8.055], [10.029, 3.634, 0.046], [8.63, 0.41, 5.05], [6.999, 3.106, 9.917], [8.945, 3.696, 6.457], [1.115, 9.851, 0.072], [3.509, 10.816, 2.448], [0.646, 4.293, 8.458], [8.683, 7.95, 4.955], [3.102, 10.301, 8.091], [0.605, 3.038, 5.221], [6.321, 5.983, 5.678], [8.865, 0.441, 10.572], [0.774, 10.096, 5.488], [1.116, 7.954, 2.879], [2.353, 7.102, 9.193], [10.538, 5.162, 3.202], [5.608, 8.238, 7.848], [6.282, 0.497, 7.403], [3.135, 1.291, 5.27], [0.464, 6.8, 6.205], [5.016, 5.374, 10.45], [9.678, 9.978, 2.262], [10.401, 7.041, 10.98], [8.26, 6.038, 8.368], [6.573, 10.407, 2.518], [4.19, 7.76, 1.742], [2.017, 4.736, 0.971], [0.558, 1.393, 2.199], [4.037, 3.563, 7.39], [8.815, 9.209, 7.909], [5.554, 10.853, 10.452], [7.262, 5.558, 2.127], [5.999, 2.596, 4.86], [3.141, 5.084, 4.48], [2.467, 1.778, 10.16], [3.844, 8.684, 5.095], [8.369, 2.57, 2.667]], "O": [[10.441, 7.066, 4.157], [9.656, 3.597, 4.446], [1.901, 8.402, 6.063], [5.344, 3.995, 8.931], [5.252, 0.801, 1.303], [7.007, 1.106, 9.373], [2.46, 3.229, 8.657], [0.76, 6.168, 1.83], [7.924, 10.033, 0.839], [9.029, 4.464, 1.881], [0.446, 3.416, 1.676], [3.119, 7.151, 3.604], [7.3, 4.742, 7.001], [8.634, 4.319, 9.573], [8.225, 9.588, 3.735], [7.436, 6.49, 4.024], [2.643, 3.313, 5.794], [3.211, 6.242, 10.967], [10.079, 5.512, 7.256], [9.715, 10.779, 8.89], [0.779, 8.182, 9.839], [9.671, 1.008, 3.128], [6.3, 6.746, 9.398], [4.34, 1.82, 3.57], [5.461, 9.11, 0.545], [4.878, 1.779, 6.496], [0.168, 2.409, 9.772], [10.803, 8.584, 1.249], [7.638, 2.044, 6.158], [2.555, 9.032, 1.523], [3.792, 8.531, 8.961], [7.657, 10.285, 6.512], [8.433, 6.967, 0.917], [5.807, 6.643, 1.093], [1.834, 5.874, 7.642], [2.892, 10.426, 4.413], [10.607, 0.179, 0.725], [1.408, 1.624, 4.031], [7.07, 1.077, 3.666], [7.535, 7.527, 6.845], [6.105, 3.974, 0.593], [10.164, 8.57, 6.393], [1.049, 5.122, 4.75], [10.407, 0.471, 6.079], [6.522, 3.687, 3.092], [4.933, 4.44, 5.47], [4.976, 9.283, 3.208], [0.33, 5.214, 10.375], [2.225, 0.68, 1.066], [3.398, 3.206, 0.35], [6.796, 9.47, 9.176], [10.784, 2.903, 7.118], [4.737, 7.178, 6.222], [8.415, 2.225, 0.493], [3.569, 4.464, 2.551], [1.913, 0.418, 6.816], [1.566, 11.0, 9.407], [0.352, 9.795, 3.505], [8.902, 7.735, 9.495], [4.796, 9.977, 6.798], [4.197, 0.706, 9.225]], "Zr": [[4.763, 2.934, 1.873], [7.117, 8.05, 10.87]]}}, "run_times": ["r²SCAN response to a field in our DFT code, 3 runs (101 atoms): 28 to 32 s each on one H100."]}